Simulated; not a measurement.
{"formula": "C20H18Cl4N8Pd2", "space_group": "P-1", "property": "band gap", "method": {"name": "HSE06, without phonons or spin–orbit coupling, but for the values that name the coupling", "program": "dft", "known_error": ""}, "notes": ["If this gap lies between the filled and the empty d levels of Pd, excitations within that shell can absorb light far below it.", "HSE06's band edges were sought on its k-mesh, at points where the ground state's bands lie at or near their edges, and where its own levels pointed to a narrower gap. So a place that symmetry doesn't fix is usually taken from those bands, and is only rough.", "Coordinates of k are in the reciprocal axes of the conventional cell."], "structure": {"cell": {"a": 7.392, "b": 8.209, "c": 10.216, "alpha": 97.99, "beta": 106.08, "gamma": 100.43}, "sites": [["Pd", "2i", 0.141, 0.0254, 0.2227], ["C", "2i", 0.1627, 0.6093, 0.7014], ["C", "2i", 0.1582, 0.4311, 0.2565], ["C", "2i", 0.2048, 0.8823, 0.7006], ["C", "2i", 0.2439, 0.4366, 0.0356], ["C", "2i", 0.2875, 0.744, 0.6828], ["C", "2i", 0.2905, 0.1776, 0.0057], ["C", "2i", 0.3065, 0.3261, 0.9536], ["C", "2i", 0.3339, 0.4625, 0.3848], ["C", "2i", 0.3431, 0.3704, 0.4902], ["C", "2i", 0.4908, 0.5924, 0.3958], ["N", "2i", 0.0155, 0.6681, 0.7301], ["N", "2i", 0.0392, 0.8353, 0.7284], ["N", "2i", 0.1936, 0.3548, 0.131], ["N", "2i", 0.2243, 0.1967, 0.1145], ["H", "2i", 0.1276, 0.5535, 0.2395], ["H", "2i", 0.1614, 0.4768, 0.6949], ["H", "2i", 0.223, 0.2693, 0.4852], ["H", "2i", 0.2348, 0.5668, 0.0374], ["H", "2i", 0.2542, 0.0114, 0.6937], ["H", "2i", 0.3231, 0.0593, 0.9719], ["H", "2i", 0.355, 0.348, 0.8663], ["H", "2i", 0.4201, 0.7441, 0.6585], ["H", "2i", 0.4812, 0.6685, 0.3164], ["Cl", "2i", 0.0582, 0.8367, 0.3542], ["Cl", "2i", 0.3298, 0.8615, 0.152]], "relaxed_in": "r²SCAN+rVV10", "starting_structure": "a measured one from the Crystallography Open Database"}, "values": {"band_gap_eV": 3.89, "gap_type": "indirect", "valence_top_at": "zone-boundary point k = (0, 0, 0.5)", "conduction_bottom_at": "zone-boundary point k = (0, 0.5, −0.5)", "least_direct_gap_eV": 3.96, "least_direct_gap_at": "near k = (0.13, −0.36, 0.41)", "band_gap_with_spin_orbit_eV": 3.86}, "ground_state": {"method": "r²SCAN+rVV10", "program": "dft", "energy_above_hull_meV_per_atom": 300, "band_gap_eV": 2.58, "magnetic_order": "none"}, "notes_on_the_results": {"notes": ["The gap with spin–orbit coupling is HSE06's, less the 0.03 eV that the coupling takes from the gap in r²SCAN on this structure.", "The remaining notes are on the crystal's structure and ground state.", "Its volume ends 8% smaller than in the measured structure from which it began. The calculation leaves out thermal and zero-point expansion."]}, "run_times": {"this_property": ["HSE06 single point with band energies (52 atoms, 18 k-points, bands at 8 k-points): 29 s on 32 vCPUs (AMD EPYC).", "r²SCAN single point, 2 runs (52 atoms): 7 s (18 k-points) and 20 s (75 k-points) on 16 vCPUs (AMD EPYC).", "r²SCAN single point with band energies, 2 runs (52 atoms, 18 k-points): 18 s (bands at 51 k-points) and 22 s (bands at 86 k-points) on 16 vCPUs (AMD EPYC).", "r²SCAN+SOC single point with band energies (52 atoms, 18 k-points, with a search for the band edges over many further k-points): 27 s on 16 vCPUs (AMD EPYC).", "Together these used 41 vCPU-minutes.", "Of these, the runs added for a study of the band edges with spin–orbit coupling (methods run: r²SCAN, r²SCAN+SOC) used 25 vCPU-minutes.", "A calculation may also rest on runs that weren't added for it."]}}